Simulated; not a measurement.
{"formula": "Cu6CoGeS8", "space_group": "F-43m", "property": "magnetic ground state among collinear orders", "method": {"name": "r²SCAN", "program": "dft", "known_error": "On metals of V to Ni other than oxides and halides in our tests, it told rightly whether a magnet has a net moment or is an antiferromagnet in 82 of 96, made strong magnets' net moments 14% too large on average, and gave moments to 13 of 22 that have no magnetic order. Its competing phases and elements may have used any of our builds. Put on one zero, their energies agreed within 0.13 meV per atom in nine of ten, but about one magnetic run in fifty ended in another state."}, "notes": ["The moments are spins alone, and a site's is that within a sphere whose radius is about 0.4 of its atom's shortest bond.", "The polarisation is averaged over about 0.1 eV.", "Moments that are too large can reverse the polarisation's sign, as they do in iron.", "In our tests r²SCAN made most magnetic metals' net moments too large, a few by over half. A weak moment can be several times too large, and even a large one may not be real.", "Without a U, r²SCAN can turn an insulating sulfide or selenide with moments into a metal, as r²SCAN did GaV₄S₈ in our tests, though most such metals had no gap in HSE06 either."], "caution": "Some of these results are doubtful; see the notes after them.", "values": {"magnetic_order": "ferromagnetic", "kind_of_order_is_decided_in_this_method": true, "net_moment_μB_per_formula_unit": 1.78, "magnetisation_T": 0.074, "site_moments_μB": {"Cu": -0.05, "Co": 1.94}, "spin_polarisation_at_fermi_level_percent": 11, "list_of_orders": [{"order": "parallel spins", "energy_meV_per_magnetic_atom": 0}, {"order": "spins opposed in 1/4 of the Co–Co pairs at 7.35 Å", "energy_meV_per_magnetic_atom": 14.0}, {"order": "spins opposed in half of the Co–Co pairs at 7.35 Å", "energy_meV_per_magnetic_atom": 52}, {"order": "spins opposed in 2/3 of the Co–Co pairs at 7.35 Å", "energy_meV_per_magnetic_atom": 55}]}, "structure": {"cell": {"a": 10.399}, "sites": [["Cu", "24f", 0.244, 0, 0], ["Co", "4c", 0.25, 0.25, 0.25], ["Ge", "4d", 0.75, 0.75, 0.75], ["S", "16e", 0.1286, 0.1286, 0.1286], ["S", "16e", 0.6251, 0.6251, 0.6251]], "relaxed_in": "r²SCAN", "starting_structure": "a calculated one, made by putting other elements into a structure from the Materials Project or the Crystallography Open Database and relaxing it with the learned potential PET-OMat"}, "ground_state": {"method": "r²SCAN", "program": "dft", "energy_above_hull_meV_per_atom": 22}, "notes_on_the_results": {"notes": ["By their coarse meshes of k-points, the list's energies can be several meV off.", "This is the lowest state found from nine collinear starts. The list's distances and energies, per Co, are from rougher runs with fewer k-points, on the structure relaxed from parallel spins. With the two compared states relaxed and with the full k-points, the best other state of short period (spins opposed in half of the pairs at 7.35 Å) lies 43 meV per Co higher. An order that turns over less often, as with two layers up and two down, or unevenly, as with one spin in four, lies closer to parallel spins, at +19.2 meV per Co with the full k-points, but isn't counted as the best other state. The list leaves out the state without moments, which lies at +396.", "It isn't a half-metal: the minority spin has a gap of 0.48 eV, but the Fermi level lies 0.25 eV below it."]}}